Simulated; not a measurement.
{"formula": "Ba2H3Cl", "space_group": "P-3m1", "property": "effective masses", "method": {"name": "r²SCAN without spin–orbit coupling or phonons, as the bare bands' conductivity masses, averaged over each edge's carriers at 300 K", "program": "The DFT code and BoltzTraP2 26.3.1", "known_error": "In our tests against HSE06 with spin–orbit coupling, r²SCAN's mean masses were 8% off for the electrons of 12 semiconductors and 13% off for the holes of nine, which were mostly too light."}, "notes": ["A carrier's mass is the harmonic mean over directions.", "The distance to the next band is the least at one k-point, among the states within 0.1 eV of the edge.", "The remaining notes are on the crystal's structure and ground state.", "The gap in r²SCAN is typically 20 to 30% too narrow, by our tests."], "values": {"electron_mass_mₑ": 0.57, "electron_masses_by_direction_mₑ": {"in the ab plane": 0.71, "along c": 0.41}, "electron_density_of_states_mass_mₑ": 1.4, "effective_density_of_conduction_states_at_300_K_per_cm3": 4.1e+19, "conduction_bottom_at": "L", "distance_to_the_next_conduction_band_eV": 1.07, "hole_mass_mₑ": 0.49, "hole_masses_by_direction_mₑ": {"in the ab plane": 0.33, "along c": 37}, "hole_density_of_states_mass_mₑ": 1.1, "effective_density_of_valence_states_at_300_K_per_cm3": 2.7e+19, "valence_top_at": "A", "distance_to_the_next_valence_band_eV": 2.35}, "structure": {"cell": {"a": 4.427, "c": 7.289}, "sites": [["Ba", "2d", "1/3", "2/3", 0.2064], ["H", "1a", 0, 0, 0], ["H", "2d", "1/3", "2/3", 0.8407], ["Cl", "1b", 0, 0, 0.5]], "relaxed_in": "r²SCAN", "starting_structure": "a calculated one, made by putting other elements into a structure from the Materials Project or the Crystallography Open Database and relaxing it with the learned potential PET-OMat"}, "ground_state": {"method": "r²SCAN", "program": "dft", "energy_above_hull_meV_per_atom": 3, "magnetic_order": "none"}, "run_times": {"this_property": ["r²SCAN single point with band energies, 4 runs (6 atoms, 100 k-points): from 10 s (bands at 54 k-points) to 20 s (bands at 252 k-points) on 4 vCPUs (Intel Xeon), summing to 58 s.", "r²SCAN single point with band energies, 2 runs (6 atoms, 100 k-points, bands at 320 k-points): 6 to 12 s each on 16 vCPUs.", "BoltzTraP2, band interpolation and Boltzmann transport (6 atoms, 2 bands, 746 irreducible k-points): 42 s on 4 vCPUs (AMD EPYC).", "Together these used 11 vCPU-minutes."]}}